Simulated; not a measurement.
{"formula": "CrP4O12", "space_group": "P-1", "property": "a calculation that gave no result", "of": {"calculation": "the phonons' Boltzmann equation", "settings": {"functional": "r2SCAN+U", "temperature": 300, "grain": 100}}, "method": {"name": "the phonons' Boltzmann equation, for the crystal as relaxed in r²SCAN+U (U = 1 eV on Cr)", "program": "dft"}, "notes": ["The remaining notes are on the crystal's structure and ground state.", "In our tests on oxides, the gap in r²SCAN with a U missed measured ones by 0.5 eV on average, and was about as often too wide as too narrow.", "r²SCAN+U can choose the wrong magnetic order, or give one to a crystal that really has none.", "With a U, an order of the d orbitals can distort a crystal far more than it really does."], "caution": "The crystal's structure or ground state is in some doubt; see the notes after the results.", "structure": {"cell": {"a": 5.157, "b": 8.868, "c": 10.716, "alpha": 69.63, "beta": 83.79, "gamma": 81.5}, "sites": [["Cr", "1a", 0, 0, 0], ["Cr", "1g", 0, 0.5, 0.5], ["P", "2i", 0.111, 0.2847, 0.0962], ["P", "2i", 0.228, 0.6167, 0.7045], ["P", "2i", 0.4571, 0.7305, 0.4385], ["P", "2i", 0.4653, 0.9877, 0.1842], ["O", "2i", 0.0061, 0.5702, 0.645], ["O", "2i", 0.0178, 0.2185, 0.0017], ["O", "2i", 0.0928, 0.7411, 0.7762], ["O", "2i", 0.185, 0.4555, 0.0479], ["O", "2i", 0.2442, 0.0351, 0.8389], ["O", "2i", 0.2518, 0.3149, 0.576], ["O", "2i", 0.2852, 0.6246, 0.4121], ["O", "2i", 0.3019, 0.9219, 0.1133], ["O", "2i", 0.3685, 0.1738, 0.1633], ["O", "2i", 0.3715, 0.7489, 0.5795], ["O", "2i", 0.3983, 0.9117, 0.3425], ["O", "2i", 0.41, 0.485, 0.7828]], "relaxed_in": "r²SCAN+U (U = 1 eV on Cr)", "starting_structure": "a calculated one from the Alexandria database"}, "ground_state": {"method": "r²SCAN+U", "program": "dft", "energy_above_hull_meV_per_atom": 73, "magnetic_order": "ferromagnetic", "kind_of_order_is_decided_in_this_method": false}, "notes_on_the_results": {"notes": ["The conductivity isn't settled, since in 1 of the first 2 pairs of displaced supercells the electrons settled with other magnetic moments than the crystal's at rest.", "The remaining notes are on the crystal's structure and ground state.", "The crystal's relaxation moved far from the starting structure.", "The crystal's relaxation began in space group C2/m with 34 atoms in the primitive cell, and didn't keep that symmetry.", "The magnetic order is undecided, since an order that lay near or below parallel spins in rougher runs has no final run on this structure."]}, "run_times": {"this_calculation": ["Drawing of randomly displaced supercells: 6 s on 4 vCPUs (Intel Xeon).", "r²SCAN+U single point, 4 runs (12 k-points, spin-polarised): from 93 s (102 atoms) to 13 min (170 atoms) on 16 vCPUs (Intel Xeon), summing to 24 min.", "Together these used 6.4 vCPU-hours."]}}